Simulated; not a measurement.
{"formula": "C8H12NNaO10", "space_group": "P-1", "property": "band gap", "method": {"name": "HSE06, without phonons or spin–orbit coupling, but for the values that name the coupling", "program": "dft", "known_error": "In our tests on 150 semiconductors to which it gave 1 to 4 eV, HSE06 missed the measured gap by 0.3 eV on average, and was up to about 1 eV too narrow in ionic ones."}, "notes": ["HSE06's band edges were sought on its k-mesh, at points where the ground state's bands lie at or near their edges, and where its own levels pointed to a narrower gap. So a place that symmetry doesn't fix is usually taken from those bands, and is only rough.", "Coordinates of k are in the reciprocal axes of the conventional cell."], "values": {"band_gap_eV": 3.75, "gap_type": "indirect", "valence_top_at": "zone-boundary point k = (0, 0.5, 0.5)", "conduction_bottom_at": "zone-boundary point k = (0.5, 0, 0.5)", "least_direct_gap_eV": 3.84, "least_direct_gap_at": "near k = (0.26, −0.19, 0.44)", "band_gap_with_spin_orbit_eV": 3.75}, "structure": {"cell": {"a": 6.751, "b": 7.431, "c": 12.684, "alpha": 77.03, "beta": 82.96, "gamma": 74.89}, "sites": [["Na", "2i", 0.2466, 0.0151, 0.4901], ["C", "2i", 0.1373, 0.8833, 0.7859], ["C", "2i", 0.1596, 0.6997, 0.9776], ["C", "2i", 0.2015, 0.7023, 0.8666], ["C", "2i", 0.2083, 0.5312, 0.0536], ["C", "2i", 0.2877, 0.3608, 0.0195], ["C", "2i", 0.2995, 0.5336, 0.8309], ["C", "2i", 0.3321, 0.3657, 0.9092], ["C", "2i", 0.3617, 0.5305, 0.7126], ["O", "2i", -0.0002, 0.0143, 0.8285], ["O", "2i", 0.0716, 0.7806, 0.4929], ["O", "2i", 0.0865, 0.6584, 0.3032], ["O", "2i", 0.2047, 0.9056, 0.6914], ["O", "2i", 0.2426, 0.4878, 0.659], ["O", "2i", 0.2822, 0.1529, 0.2977], ["O", "2i", 0.355, 0.046, 0.9285], ["O", "2i", 0.4382, 0.2182, 0.5246], ["O", "2i", 0.4691, 0.8196, 0.2066], ["O", "2i", 0.4687, 0.4322, 0.3228], ["N", "2i", 0.4116, 0.1845, 0.8751], ["H", "2i", 0.018, 0.4155, 0.6891], ["H", "2i", 0.0355, 0.863, 0.2265], ["H", "2i", 0.0802, 0.7308, 0.4271], ["H", "2i", 0.0873, 0.8318, 1.0039], ["H", "2i", 0.133, 0.6735, 0.5481], ["H", "2i", 0.1774, 0.5314, 0.1393], ["H", "2i", 0.2246, 0.5735, 0.3029], ["H", "2i", 0.3171, 0.226, 0.0765], ["H", "2i", 0.3605, 0.0493, 0.2637], ["H", "2i", 0.375, 0.2345, 0.2952], ["H", "2i", 0.3835, 0.2951, 0.579], ["H", "2i", 0.4494, 0.3118, 0.4575]], "relaxed_in": "r²SCAN+rVV10", "starting_structure": "a measured one from the Crystallography Open Database"}, "ground_state": {"method": "r²SCAN+rVV10", "program": "dft", "energy_above_hull_meV_per_atom": 221, "band_gap_eV": 2.72, "magnetic_order": "none"}, "notes_on_the_results": {"notes": ["Spin–orbit coupling doesn't change the gap in r²SCAN on this structure, and so is taken not to change HSE06's.", "The remaining notes are on the crystal's structure and ground state.", "Its volume ends 5% smaller than in the measured structure from which it began. The calculation leaves out thermal and zero-point expansion."]}, "run_times": {"this_property": ["HSE06 single point with band energies (64 atoms, 18 k-points, bands at 7 k-points): 34 s on 32 vCPUs (AMD EPYC).", "r²SCAN single point, 2 runs (64 atoms): 10 s (18 k-points) and 25 s (80 k-points) on 16 vCPUs (AMD EPYC).", "r²SCAN single point with band energies, 2 runs (64 atoms, 18 k-points): 16 s (bands at 45 k-points) and 27 s (bands at 89 k-points) on 16 vCPUs (AMD EPYC).", "r²SCAN+SOC single point with band energies (64 atoms, 18 k-points, with a search for the band edges over many further k-points): 34 s on 16 vCPUs (AMD EPYC).", "Together these used 48 vCPU-minutes.", "Of these, the runs added for a study of the band edges with spin–orbit coupling (methods run: r²SCAN, r²SCAN+SOC) used 30 vCPU-minutes.", "A calculation may also rest on runs that weren't added for it."]}}